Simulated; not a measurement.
{"formula": "Ru2HfSi", "space_group": "Fm-3m", "property": "point defect", "of": {"defect": "Sb on Si's site"}, "method": {"name": "DD-RSH-CAM supercell at one k-point, with the atoms held where r²SCAN left them after a search in PBEsol, and corrected for its size", "program": "VASP 6.6.1, with our DFT code for the band gap and the permittivities, and pydefect 0.10.1 for the correction", "known_error": "Seventeen donors' levels were 0.19 eV from measured ones on average, but the six deeper than 0.1 eV were 0.4 off and the worst 1.7."}, "notes": ["Only the nearest neighbours are listed, so longer bonds may be left out.", "A shallow level's depth isn't the hybrid's own, since the model takes its mass and permittivity from the study in r²SCAN.", "The remaining notes are on the crystal's structure and ground state.", "In an intermetallic compound, boride, carbide or silicide of a transition metal, the gap in r²SCAN can be too wide as well as too narrow."], "caution": "Some of these results are doubtful; see the notes after them.", "structure": {"cell": {"a": 6.146}, "sites": [["Ru", "8c", 0.25, 0.25, 0.25], ["Hf", "4a", 0, 0, 0], ["Si", "4b", 0.5, 0.5, 0.5]], "relaxed_in": "r²SCAN", "starting_structure": "a calculated one from the Open Quantum Materials Database"}, "values": {"host_band_gap_eV": 0.64, "stable_charges": [1, 0], "transition_levels": [{"charges": "+1/0", "above_valence_band_eV": 0.64, "below_conduction_band_eV": 0.0, "kind": "shallow donor"}]}, "ground_state": {"method": "r²SCAN", "program": "our DFT code", "energy_above_hull_meV_per_atom": 0, "magnetic_order": "none"}, "notes_on_the_results": {"notes": ["Charges from +1 to −1 were calculated, in a supercell of 52 atoms whose images lie 9.7 Å apart. There, at one mean-value k-point, away from Γ, VASP relaxed ten defect structures with PBEsol, and then, with r²SCAN, the best at each charge that the defect held. A relaxation stops, often at its first step in the second functional, once it is predicted to gain under 4 meV more in the first or 8 meV in the second, and that gain is counted. One that runs out of steps may have up to 50 meV left. The size correction (after Kumagai and Oba) uses a static permittivity of 54. Across a direct gap of only 0.43 eV that permittivity may be too large, and so the correction too small.", "VASP then ran DD-RSH-CAM on two of the defect's structures and on the perfect cell, with the atoms held. Those are the states that were stable in r²SCAN or might become so, and the hybrid hasn't tested any other charge. The valence-band top is the perfect cell's highest level, moved by r²SCAN's step from its k-point to the true top, and the gap of 0.6 eV is DD-RSH-CAM's by our DFT code. These values leave out spin–orbit coupling, which narrows the ground state's gap by 0.04 eV. DD-RSH-CAM's share of exact exchange falls from 100% at short range to 4% at long range, which is the inverse of the crystal's electronic permittivity, and is half way between at 0.3 Å. Where a band edge is made of d levels whose shell isn't full, DD-RSH-CAM's gap can be far too wide: by 1 to 3 eV in the monoxides from MnO to NiO (Liu et al., 2020, J. Phys.: Condens. Matter 32, 015502). In our tests it is 0.7 eV too wide in TiO₂, whose shell is empty, and in LiCoO₂, whose cobalt has no moment, it is 6.5 eV where HSE06 gives 4.2.", "As the Fermi level rises through the gap, the defect's charge goes from +1 to 0. (+1/0) is shallow: no deeper state of its electron was found, and a hydrogen-like model with a calculated band mass of 0.6 free-electron masses binds it by under 0.01 eV. No negative state was found to be stable in the gap.", "Counting from the valence-band top, the study from r²SCAN's energies, in HSE06's gap of 0.8 eV, has (+1/0) shallow, under 0.01 eV from the conduction-band bottom by a hydrogen-like model.", "At a charge of +1, it has 8 Ru at 2.71 Å and 6 Hf at 3.10 Å, where Si had 8 Ru at 2.66 Å and 6 Hf at 3.07 Å.", "In DD-RSH-CAM some of the charge is in a band at a charge of 0, so that state is left out.", "This method can miss carriers that trap themselves on low-spin Co in its oxides, so it may miss one on Ru here, and a shallow level may in truth be deep. At a charge of −1 the extra electrons spread widely from each of the search's usual starting structures that settled in PBEsol, whose conduction band lies too low. So four distorted starting structures were relaxed again at a k-point where that band lies 0.29 eV higher. None gave a settled structure with those electrons localised in the gap. A DX centre isn't ruled out.", "These further numbers aren't settled. A state at a charge of 0 isn't counted, since some of the charge is in a band. If it is counted, then by DD-RSH-CAM's own states, at +1 and 0, (+1/0) lies 0.01 eV below the conduction-band bottom. The energy of so spread an electron depends on the cell. At its one k-point, the perfect crystal's lowest empty level lies 0.20 eV above the conduction-band bottom, and the electron gains up to 0.08 eV by exchange with itself."]}, "run_times": {"this_property": ["Our DFT code, r²SCAN DFPT permittivity and Born charges with their ground state (4 atoms, 9×9×9 k-mesh, 14×14×14 k-mesh for the density and further k-points of its own for the field's response): 36 s on 4 vCPUs (AMD EPYC).", "Our DFT code, RPA@r²SCAN dielectric matrix at one q-point with its ground state (4 atoms, 2×2×2 k-mesh, 521 empty bands, 150 eV screening cutoff): 8 s on 4 vCPUs (Intel Xeon).", "Our DFT code, DD-RSH-CAM single point (4 atoms, 6×6×6 k-mesh): 13 s on 16 vCPUs (Intel Xeon).", "Our DFT code, r²SCAN single point (4 atoms, 6×6×6 k-mesh): 5 s on 4 vCPUs (Intel Xeon).", "Our DFT code, HSE06 single point (4 atoms, 6×6×6 k-mesh): 8 s on 16 vCPUs (Intel Xeon).", "Our DFT code, r²SCAN single point with band energies (4 atoms, 7×7×7 k-mesh, bands at 4 k-points): 5 s on 4 vCPUs (Intel Xeon).", "Our DFT code, r²SCAN DFPT Γ-point phonons, permittivity and Born charges with their ground state (4 atoms, 9×9×9 k-mesh, 14×14×14 k-mesh for the density and further k-points of its own for the field's response): 35 s on 4 vCPUs (AMD EPYC).", "pydefect, finite-size charge corrections, 10 runs: 2 to 5 s each on 4 vCPUs (AMD EPYC), summing to 23 s.", "Its runs, timed or not, include those on the perfect crystal, and the semilocal search for the defect's structures."]}}